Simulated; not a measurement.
{"formula": "SrP8N14", "space_group": "Cmcm", "property": "Seebeck coefficient against doping and temperature", "of": {"carriers": "holes"}, "method": {"name": "Boltzmann equation at a constant relaxation time, on r²SCAN's bands with spin–orbit coupling", "program": "The DFT code and BoltzTraP2 26.3.1", "known_error": "In our only tests with gaps over 1 eV in r²SCAN, on three oxides and TiCoSb, whose gaps reach 2.2 eV, it fell short of all 14 measured coefficients, typically by a third. Our checks add no k-points between the lines that a note describes, so a value can occasionally be off by several times what they show, above all where many bands cross near an edge, as in a supercell."}, "notes": ["Each mass is that of one parabolic band with as many holes and the same conductivity or Seebeck coefficient.", "The values without an axis are for grains of all orientations side by side.", "While one sign of carrier conducts, the coefficient depends on how the relaxation time changes with energy, and not on its length. The second set of values has scattering in proportion to the density of states, which in doped crystals missed measurements by more, nearly always falling short, and sometimes had the wrong sign.", "The highest power factor is sought among the dopings of 10¹⁷ to 10²¹ per cm³ that give the coefficient the carriers' own sign, and leave the Fermi level within 0.5 eV of the gap.", "Doping only moves the Fermi level in the static crystal's bands, which is crude at 10²¹ per cm³. Phonon drag and polarons are left out, and whether the crystal can be so doped or so heated isn't calculated.", "The remaining notes are on the crystal's structure and ground state.", "The gap in r²SCAN is typically 20 to 30% too narrow, by our tests."], "values": {"net_doping_per_cm3": [1e+18, 1e+19, 1e+20, 1e+21], "seebeck_coefficient_microvolt_per_K": {"300 K": [621, 423, 233, 73], "600 K": [700, 502, 304, 114], "900 K": [740, 542, 344, 150]}, "seebeck_coefficient_with_scattering_by_density_of_states_microvolt_per_K": {"300 K": [555, 358, 172, 55], "600 K": [654, 456, 261, 81], "900 K": [699, 501, 303, 110]}, "seebeck_coefficient_by_axis_microvolt_per_K": {"a": {"300 K": [648, 451, 262, 101], "600 K": [735, 537, 340, 146], "900 K": [777, 578, 380, 186]}, "b": {"300 K": [634, 436, 244, 67], "600 K": [697, 499, 301, 100], "900 K": [728, 530, 332, 132]}, "c": {"300 K": [null, null, null, null], "600 K": [null, null, null, null], "900 K": [null, null, null, null]}}, "conductivity_over_relaxation_time_1e18_per_ohm_m_s": {"300 K": [0.0085, 0.084, 0.79, 5.7], "600 K": [0.0059, 0.059, 0.57, 4.6], "900 K": [0.0044, 0.044, 0.43, 3.6]}, "conductivity_over_relaxation_time_by_axis_1e18_per_ohm_m_s": {"a": {"300 K": [0.0043, 0.043, 0.42, 4.1], "600 K": [0.0039, 0.039, 0.39, 3.7], "900 K": [0.0035, 0.035, 0.34, 3.2]}, "b": {"300 K": [0.016, 0.15, 1.5, 12], "600 K": [0.011, 0.11, 1.1, 8.7], "900 K": [0.0082, 0.082, 0.8, 6.4]}, "c": {"300 K": [null, null, null, null], "600 K": [null, null, null, null], "900 K": [null, null, null, null]}}, "fermi_level_below_the_valence_band_top_eV": {"300 K": [-0.13, -0.07, 0.0, 0.1], "600 K": [-0.31, -0.19, -0.07, 0.08], "900 K": [-0.52, -0.34, -0.16, 0.04]}, "conductivity_mass_in_electron_masses": {"300 K": [3.3, 3.4, 3.6, 5.0], "600 K": [4.8, 4.8, 4.9, 6.2], "900 K": [6.4, 6.4, 6.5, 7.9]}, "seebeck_mass_in_electron_masses": {"300 K": [2.7, 2.7, 2.7, 2.5], "600 K": [2.5, 2.5, 2.5, 2.1], "900 K": [2.3, 2.3, 2.2, 2.0]}, "highest_power_factor_over_relaxation_time_1e10_W_per_m_K2_s": {"300 K": 4.9, "600 K": 7.5, "900 K": 8.6}, "doping_at_that_power_factor_per_cm3": {"300 K": 3e+20, "600 K": 4e+20, "900 K": 6e+20}, "seebeck_coefficient_at_that_power_factor_microvolt_per_K": {"300 K": 162, "600 K": 186, "900 K": 191}, "gap_of_these_bands_eV": 4.68}, "structure": {"cell": {"a": 8.62, "b": 5.121, "c": 24.476}, "sites": [["Sr", "4a", 0, 0, 0], ["P", "16h", 0.1658, 0.2185, 0.1889], ["P", "16h", 0.1728, 0.4739, 0.5895], ["N", "8f", 0, 0.1247, 0.1706], ["N", "8f", 0, 0.3811, 0.5759], ["N", "8g", 0.2072, 0.2499, 0.25], ["N", "16h", 0.207, 0.2387, 0.0658], ["N", "16h", 0.2069, 0.4928, 0.6587]], "relaxed_in": "r²SCAN", "starting_structure": "a calculated one from the Open Quantum Materials Database"}, "ground_state": {"method": "r²SCAN", "program": "dft", "energy_above_hull_meV_per_atom": 0, "magnetic_order": "none"}, "notes_on_the_results": {"notes": ["The bands have a gap of 4.68 eV, against a gap of 4.68 eV without spin–orbit coupling.", "The sums count the calculated bands' states within 1.2 eV of the band edges, with BoltzTraP2's limit on the Fermi function's argument (fd._FD_XMAX) set to 60. For the second set, our script finds the mean squared velocity at each energy in bins of 0.005 meV, on up to eight randomly shifted k-meshes.", "BoltzTraP2 interpolated the bands from 756 k-points that symmetry leaves distinct, and misses further points near the edges by about 1 meV. The crystal's lattice planes lie up to 24.5 Å apart, so each k-point near a band edge was put on a line of 16 across the zone, at right angles to those planes. As a check, the sums were repeated with lines of half as many, and with a Fourier series that is smoother from one line to the next, each time with other random shifts. That changes the given tables of Seebeck coefficients and conductivities by 3% or less, with a coefficient's size taken as at least 86 μV/K and at most 500. Any that it changes by over 5%, or doesn't give, is null, as is an axis's coefficient wherever its conductivity is. So is any mass or power factor that rests on one, or itself changes by over 10%, or whose best doping isn't settled."]}, "run_times": {"this_property": ["r²SCAN+SOC single point with band energies, 3 runs (46 atoms, 21 k-points): from 70 s (bands at 30 k-points) to 2.8 min (bands at 55 k-points) on 16 vCPUs (Intel Xeon), summing to 6.6 min.", "r²SCAN+SOC single point with band energies, 4 runs (46 atoms, 21 k-points): from 2.3 min to 7.5 min (both of those: bands at 160 k-points) on 16 vCPUs (Intel Xeon), summing to 17 min.", "BoltzTraP2, band interpolation and Boltzmann transport, 3 runs (46 atoms, 18 bands): from 28 s (420 irreducible k-points) to 1.8 min (756 irreducible k-points) on 4 vCPUs (Intel Xeon), summing to 3.9 min.", "Together these used 6.6 vCPU-hours."]}}